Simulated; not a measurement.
{"formula": "Na2ThNpN4", "space_group": "P2/m", "property": "Mössbauer parameters", "of": {"nucleus": "237Np"}, "method": {"name": "r²SCAN", "program": "dft", "known_error": "In our tests its isomer shifts missed 6 measured ones by 6 mm/s on average, of a range of 92."}, "notes": ["The parameters are for atoms at rest. They are calculated with harder PAW data than usual. Velocities are for the γ ray of 59.54 keV. The coupling is eQVzz, for the ground level's tabulated quadrupole moment Q of +3886 mb (Stone, IAEA, INDC(NDS)-0833, 2021).", "The isomer shift is against NpAl₂, from the density at the nucleus by a straight line that is fitted to the measured shifts of 6 sites. So few sites, of which only one is in a metal, make the known error itself unsure. The one of Np(VI) was missed by 16 mm/s when it was left out of the fit. We haven't compared this nucleus's calculated couplings with measured ones.", "Spin–orbit coupling is left out, which can move the gradients at and beside Th and Np. In our tests it moved some heavy elements' by next to nothing, and Bi's in Bi₂Se₃ by over half.", "The gradients are those of the magnetic state, whose order, uneven filling of the orbitals or slight distortion can give a site a gradient or an asymmetry that the structure's symmetry forbids.", "The remaining notes are on the crystal's structure and ground state.", "A partly filled 5f shell has several states in r²SCAN, and a calculation can end in one that is up to 0.1 eV per atom above the lowest, with another gap and another ranking of the magnetic orders.", "The ground state's moments on neptunium are the spins alone, without the orbital moments that spin–orbit coupling brings. The real moments on neptunium, and their order, may be quite different, or they may vanish.", "r²SCAN puts the filled 5f levels of neptunium too high and the empty ones too low, so the real gap may be much wider than r²SCAN's.", "With spin–orbit coupling a gap in r²SCAN is usually too narrow, so it needn't be nearer the real one than the gap without.", "r²SCAN can choose the wrong magnetic order, or give one to a crystal that really has none."], "values": {"sites": {"Np": {"isomer_shift_mm_per_s": -44, "quadrupole_coupling_mm_per_s": null}}}, "structure": {"cell": {"a": 5.996, "b": 3.593, "c": 6.169, "beta": 110.19}, "sites": [["Na", "1a", 0, 0, 0], ["Na", "1f", 0, 0.5, 0.5], ["Th", "1e", 0.5, 0.5, 0], ["Np", "1g", 0.5, 0, 0.5], ["N", "2m", 0.3185, 0, 0.7335], ["N", "2n", 0.3108, 0.5, 0.288]], "relaxed_in": "r²SCAN", "starting_structure": "a calculated one from the Alexandria database"}, "ground_state": {"method": "r²SCAN", "program": "dft", "energy_above_hull_meV_per_atom": 15, "magnetic_order": "antiferromagnetic"}, "notes_on_the_results": {"notes": ["At Np the calculation gives a quadrupole coupling eQVzz of +125.91 mm/s, from Vzz = +64.3 at 66° to its shortest bond (to N) and η = 0.56, with Vzz in 10²¹ V/m².", "No quadrupole coupling is given as a value, since the f shell may be partly filled, and this calculation can't be relied on for which of its orbitals are filled.", "No hyperfine field is given, since at Np it usually comes mostly from the 5f electrons' orbital moment, which needs spin–orbit coupling."]}, "run_times": {"this_property": ["r²SCAN single point with electric field gradients (16 atoms, 160 k-points, spin-polarised, 800 eV cutoff): 35 s on 16 vCPUs (AMD EPYC)."]}}